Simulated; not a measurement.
{"formula": "K3Sr2NpS6", "space_group": "C2/m", "property": "relaxed structure and formation energy", "method": {"name": "r²SCAN+rVV10", "program": "dft", "known_error": "On compounds of Pa to Cm in our tests, with or without rVV10, it missed over 50 measured formation enthalpies by 0.07 to 0.08 eV per atom and 147 volumes by 2.2% on average."}, "notes": ["A learned potential took the relaxation's first steps, and DFT finished it. No distortion of lower symmetry was looked for, except any that an order of spins or orbitals brings, so the crystal may be unstable against one.", "The values with spin–orbit coupling rest on a further run, with no atom moved and the spins started along c. All the others leave it out. With Pa to Cm we haven't tested the coupling's effect on the formation energy against measurement, and it can differ much between functionals and between programs.", "The hull is built from a list of measured and predicted phases of these elements, in the same method. Most of those were relaxed by a learned potential and then loosely by DFT, which in a few left the potential's cell as it was.", "In our tests the cohesive energies of Th to Cm missed by up to 1 eV per atom.", "A label such as K1 counts that element's sites, in the structure's order.", "The formation energy is relative to bcc K, fcc Sr (ferromagnetic in r²SCAN+rVV10, unlike the real metal; the moments lower that metal by about 8 meV per Sr atom), α-Np and orthorhombic S₈.", "Our list of phases has no other structure of this formula, so none was compared.", "A partly filled 5f shell has several states in r²SCAN, and a calculation can end in one that is up to 0.1 eV per atom above the lowest, with another gap and another ranking of the magnetic orders.", "The moments on neptunium are the spins alone, without the orbital moment, which opposes the spin and is usually as large or larger. The real moments on neptunium, and their order, may be quite different, or they may vanish.", "Neptunium has no stable isotope, so this crystal is radioactive.", "r²SCAN+rVV10 can choose the wrong magnetic order, or give one to a crystal that really has none."], "structure": {"cell": {"a": 7.274, "b": 12.593, "c": 7.646, "beta": 108.59}, "sites": [["K", "2a", 0, 0, 0], ["K", "4g", 0, 0.3275, 0], ["Sr", "4h", 0, 0.1666, 0.5], ["Np", "2d", 0, 0.5, 0.5], ["S", "4i", 0.2733, 0, 0.7091], ["S", "8j", 0.2202, 0.3501, 0.7101]], "relaxed_in": "r²SCAN+rVV10", "before_relaxation": {"source": "a calculated one from the Alexandria database", "space_group": "C2/m", "cell": {"a": 7.354, "b": 12.728, "c": 7.744, "beta": 108.66}, "sites": [["K", "2a", 0, 0, 0], ["K", "4g", 0, 0.3303, 0], ["Sr", "4h", 0, 0.1666, 0.5], ["Np", "2d", 0, 0.5, 0.5], ["S", "4i", 0.2722, 0, 0.7041], ["S", "8j", 0.2181, 0.3508, 0.7064]]}}, "values": {"formation_energy_eV_per_atom": -1.883, "energy_above_hull_meV_per_atom": 18, "cohesive_energy_eV_per_atom": 4.39, "band_gap_eV": 0.84, "gap_is_direct": true, "least_direct_gap_eV": 0.84, "density_g_per_cm3": 3.61, "volume_Å3_per_atom": 27.66, "magnetic_order": "antiferromagnetic", "kind_of_order_is_decided_in_this_method": true, "net_moment_μB_per_formula_unit": 0.0, "formation_energy_with_spin_orbit_eV_per_atom": -1.891, "band_gap_with_spin_orbit_eV": 0.84, "dimensions_of_bonding": 3, "is_polar": false, "nearest_neighbours_Å": {"Np–S": 2.64, "Sr–S": 2.97, "K–S": 3.12}, "neighbours": {"K1": "6 S (4 at 3.12 and 2 at 3.42 Å) [KS₆ octahedron, angles 74 to 106°]", "K2": "6 S (2 at 3.13, 2 at 3.17 and 2 at 3.34 Å) [KS₆ octahedron, angles 73 to 101°]", "Sr": "6 S (2 at 2.97 and 4 at 2.98 Å) [SrS₆ octahedron, angles 78 to 97°]", "Np": "6 S (2 at 2.64 and 4 at 2.66 Å) [NpS₆ octahedron]", "S1": "1 Np at 2.64 Å, 2 Sr at 2.98 Å and 3 K (2 at 3.17 and 1 at 3.42 Å)", "S2": "1 Np at 2.66 Å, 2 Sr at 2.97 and 2.98 Å and 3 K (1 at 3.12, 1 at 3.13 and 1 at 3.34 Å)"}, "lowest_mixture_of_other_formulas": [{"formula": "K2NpS3", "space_group": "C2/m", "share_of_atoms": 0.5, "formation_energy_eV_per_atom": -1.769, "structure_is_from": "Alexandria"}, {"formula": "SrS", "space_group": "Fm-3m", "share_of_atoms": 0.333, "formation_energy_eV_per_atom": -2.489, "structure_is_from": "the Materials Project"}, {"formula": "K2S2", "space_group": "P-62m", "share_of_atoms": 0.167, "formation_energy_eV_per_atom": -1.119, "structure_is_from": "the Materials Project"}], "energy_above_that_mixture_meV_per_atom": 18}, "notes_on_the_results": {"notes": ["Through its 6 S, Sr shares edges with 3 Sr and 3 Np. Through its 6 S, Np shares edges with 6 Sr. That count leaves out K.", "The relaxed crystal is itself among the listed phases, one from Alexandria.", "Its gap is called direct or indirect in the zone of the magnetic cell, which is twice as large as the crystal's primitive cell and folds its bands. r²SCAN puts the filled 5f levels of neptunium too high and the empty ones too low, so the real gap may be much wider than r²SCAN's."]}, "run_times": {"relaxation_and_ground_state": ["The learned potential PET-OMat, first guess at the structure, which DFT may not use (12 atoms): 12 s on 4 vCPUs (AMD EPYC).", "r²SCAN+rVV10 single point, 7 runs (12 atoms): from 27 s (32 k-points, light settings) to 2.8 min (40 k-points, spin-polarised, light settings) on 4 vCPUs (Intel Xeon), summing to 13 min.", "r²SCAN+rVV10 single point, 11 runs (spin-polarised): from 24 s (12 atoms, 48 k-points, light settings) to 4.6 min (24 atoms, 96 k-points) on 16 vCPUs, summing to 15 min.", "r²SCAN+rVV10 relaxation, 2 runs (spin-polarised): 92 s (12 atoms, 63 k-points, 6 steps) and 2.4 min (24 atoms, 32 k-points, 2 steps) on 16 vCPUs.", "r²SCAN+rVV10 single point with band energies, 3 runs (24 atoms, spin-polarised): from 34 s (24 k-points, bands at 8 k-points) to 3.0 min (96 k-points, bands at 75 k-points) on 16 vCPUs, summing to 5.0 min.", "r²SCAN+rVV10+SOC single point with band energies (24 atoms, 24 k-points, bands at 8 k-points): 6.4 min on 16 vCPUs (Intel Xeon).", "Together these used 8.9 vCPU-hours."]}}